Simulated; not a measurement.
{"formula": "PdGe2", "space_group": "Cmce", "property": "orbital make-up of the electronic states", "method": {"name": "r²SCAN, with Löwdin's projections of the states", "program": "our DFT code", "known_error": "In our tests on 61 crystals, our DFT code and VASP agreed within 0.05 eV on a centre and 1 point on a share nine times in ten, but another choice of orbitals often changes a share by 10 to 60% of itself, and typically moves a centre by 0.1 eV, or by 0.3 for an early metal's d and 0.7 for a metal's p."}, "notes": ["Our DFT code projects the states on free atoms' orbitals, made orthogonal by Löwdin's method, and our own script averages over energy, so counts and shares are approximate.", "A shell's centre is the mean energy of the middle 80% of its filled states, over all its element's atoms, and its marks are the means around their 10% and 90% points. Its count includes its share of the bonds, so a formally empty shell has one too.", "Energies are from the Fermi level, and states are counted down to −12 eV, or −17 for Ge 4s and Ge 4p. A shell may have gaps between its marks, so its centre is a mean and needn't be a level. Weight in a distant band can pull a mark far out, and the centre too.", "Densities of states are of both spins, and are converged to about 5%, except beside narrow peaks and in dips. Those at the Fermi level are averaged over about 0.1 eV, so beside a steep edge they take in its tail.", "The rest of the states lies in shells that aren't named, such as most elements' outer s, or in no orbital, as between the atoms. Most metals' empty p shells aren't projected on, so their neighbours' counts and shares take in part of that weight."], "caution": "The crystal's structure or ground state is in some doubt; see the notes after the results.", "structure": {"cell": {"a": 11.619, "b": 5.998, "c": 5.989}, "sites": [["Pd", "8d", 0.1173, 0, 0], ["Ge", "8e", 0.25, 0.2442, 0.25], ["Ge", "8f", 0, 0.1493, 0.3495]], "relaxed_in": "r²SCAN", "starting_structure": "a calculated one from the Alexandria database"}, "values": {"filled_shells": {"Pd 4d": {"electrons_per_atom": 9.2, "centre_eV": -4.15, "lower_mark_eV": -6.2, "upper_mark_eV": -2.3}, "Ge 4s": {"electrons_per_atom": 1.5, "centre_eV": -8.39, "lower_mark_eV": -11.4, "upper_mark_eV": -2.0}, "Ge 4p": {"electrons_per_atom": 2.5, "centre_eV": -3.93, "lower_mark_eV": -8.8, "upper_mark_eV": -0.9}}, "states_at_the_fermi_level_per_eV_per_atom": 0.34, "mean_states_per_eV_per_atom_in_ranges_from_the_fermi_level": {"−1.5 to 0 eV": 0.32, "−0.3 to 0 eV": 0.34, "0 to 0.3 eV": 0.31, "0 to 1.5 eV": 0.39}, "shares_at_the_fermi_level_percent": {"Ge 4p": 54, "Pd 4d": 22, "Ge 4s": 20, "the rest": 5}, "states_at_the_fermi_level_per_eV_per_atom_of_its_element": {"Pd 4d": 0.22, "Ge 4s": 0.1, "Ge 4p": 0.27}}, "ground_state": {"method": "r²SCAN", "program": "our DFT code", "energy_above_hull_meV_per_atom": 137, "magnetic_order": "none"}, "notes_on_the_results": {"notes": ["Within 1.5 eV of the Fermi level the density of states, per eV and atom and averaged over about 0.1 eV, is highest (0.52) at +1.00 eV. Within 1.5 eV of the Fermi level it is lowest (0.22) at −0.60 eV.", "The remaining notes are on the crystal's structure and ground state.", "Another structure of this formula, one built by analogy with a form of PtGe₂, in space group Pnnm, lies 32 meV per atom below the crystal."]}, "run_times": {"this_property": ["Our DFT code, r²SCAN single point with density of states (12 atoms, 294 k-points, 1,859-point k-mesh for the density of states): 38 s on 16 vCPUs (AMD EPYC)."]}}